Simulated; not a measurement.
{"formula": "CdTe0.114S0.886", "space_group": "F-43m", "property": "random alloy", "of": {"alloy": "CdTe1-xSx", "x": 0.886}, "method": {"name": "r²SCAN+rVV10 on a special quasirandom cell of 70 atoms, at 0 K and without the entropy of mixing; the gap is HSE06's without spin–orbit coupling, self-consistent on one k-point, plus what a dense mesh adds in the end members, and with degenerate band edges averaged", "program": "The DFT code, and icet 4.0 for the arrangement", "known_error": "In our tests on 14 alloys of tetrahedral semiconductors, the gap (with spin–orbit coupling, where that was calculated) was on average 0.2 eV narrower than the measured one (mostly at low temperature); and six alloys' interaction parameters lay on average 0.03 eV from those fitted to phase diagrams, usually above."}, "notes": ["The cell holds only 4 Te atoms, so it is a rough stand-in for a random alloy, above all for the bowing.", "The distances are means over each shared site's 4 nearest atoms.", "The formation energy is relative to hcp Cd, orthorhombic S₈ and trigonal Te.", "Our list of phases has no other structure of this formula, so none was compared."], "caution": "Some of these results are doubtful; see the notes after them.", "structure": {"cell": {"a": 5.921}, "sites": [["Cd", "4a", 0, 0, 0], [{"Te": 0.114, "S": 0.886}, "4c", 0.25, 0.25, 0.25]], "relaxed_in": "r²SCAN+rVV10", "starting_structure": "one between the relaxed CdTe and CdS, both begun in the structure of CdTe, which is a measured one from the Crystallography Open Database"}, "values": {"band_gap_eV": 1.89, "band_gap_with_spin_orbit_eV": 1.79, "gap_type": "direct", "valence_top_at": "Γ", "conduction_bottom_at": "Γ", "bowing_at_this_x_eV": 1.85, "bowing_with_spin_orbit_eV": 2.38, "end_members_gaps_in_this_structure_eV": {"CdTe": 1.57, "CdS": 2.14}, "mixing_energy_meV_per_atom": 11.3, "interaction_parameter_eV_per_shared_site": 0.223, "formation_energy_eV_per_atom": -0.741, "density_g_per_cm3": 4.97, "volume_Å3_per_atom": 25.95, "volume_above_vegards_law_percent": -0.3, "mean_nearest_neighbour_distances_Å": {"Cd–Te": 2.78, "Cd–S": 2.54}}, "ground_state": {"method": "r²SCAN+rVV10", "program": "dft", "energy_above_hull_meV_per_atom": 14}, "notes_on_the_results": {"notes": ["The valence top is the mean of levels that lie up to 0.17 eV apart in this cell.", "The gap with spin–orbit coupling is HSE06's, less the 0.10 eV that the coupling takes from r²SCAN+rVV10's gap in this cell.", "The structure is the supercell's average, in CdTe's symmetry, and the atoms lie up to 0.36 Å from its sites. A learned potential took the relaxation's first steps, and DFT finished it."]}, "run_times": {"this_property": ["r²SCAN+rVV10 single point, 7 runs (2 atoms): from 2 s (9×9×9 k-mesh) to 13 s (5×5×5 k-mesh) on 4 vCPUs, summing to 44 s.", "r²SCAN+rVV10 relaxation, 2 runs (2 atoms): 12 s (5×5×5 k-mesh, 5 steps) and 13 s (6×6×6 k-mesh, 4 steps) on 4 vCPUs (Intel Xeon).", "r²SCAN+rVV10 relaxation (70 atoms, 2×2×2 k-mesh, 4 steps): 7.4 min on 16 vCPUs (Intel Xeon).", "r²SCAN+rVV10 single point with band energies, 6 runs (2 atoms): from 1 s (6×6×6 k-mesh, bands at 2 k-points) to 5 s (6×6×6 k-mesh, bands at 45 k-points) on 4 vCPUs, summing to 19 s.", "r²SCAN+rVV10 single point with band energies (70 atoms, 1 k-point, bands at 1 k-point): 47 s on 16 vCPUs (AMD EPYC).", "r²SCAN+rVV10+SOC single point with band energies, 4 runs (2 atoms): from 5 s (35 k-points, bands at 2 k-points) to 15 s (5×5×5 k-mesh, bands at 6 k-points) on 4 vCPUs, summing to 42 s.", "r²SCAN+rVV10+SOC single point with band energies (70 atoms, 1 k-point, bands at 1 k-point): 12 min on 16 vCPUs (AMD EPYC).", "The learned potential PET-MAD, first guess at the structure, which DFT may not use (2 atoms): 9 s on 4 vCPUs (Intel Xeon).", "The learned potential PET-MAD, relaxations of the shaken end members, with the choice of their supercell (70 atoms): 24 s on 4 vCPUs (Intel Xeon).", "HSE06 single point with band energies, 4 runs (2 atoms, bands at 2 k-points): from 6 s to 18 s (both of those: 35 k-points) on 16 vCPUs (AMD EPYC), summing to 44 s.", "icet and the learned potential PET-MAD, search for a special quasirandom structure, and its relaxation to start DFT from (70 atoms): 20 s on 4 vCPUs (AMD EPYC).", "HSE06 single point with unfolded bands (70 atoms, 1 k-point, bands at 1 k-point): 6.0 min on 16 vCPUs (AMD EPYC).", "Together these used 7.3 vCPU-hours.", "Of these, the runs added for a random alloy's supercell used 7.3 vCPU-hours.", "Its runs, timed or not, include those on its pure end members."]}}